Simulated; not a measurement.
{"formula": "SbTeSe", "space_group": "C2/m", "property": "quasiparticle band gap", "method": {"name": "G₀W₀ from HSE06, without phonons or spin–orbit coupling", "program": "dft"}, "notes": ["Spin–orbit coupling on Sb and Te can narrow the gap by tenths of an eV or more where their p or d states form a band edge, above all a degenerate one.", "The DFT code gives the quasiparticle levels, and our own scripts extrapolate them in plane waves and k-points and interpolate them onto a denser mesh of k-points.", "Coordinates of k are in the reciprocal axes of the conventional cell."], "caution": "Some of these results are doubtful; see the notes after them.", "values": {"band_gap_eV": 0.38, "gap_type": "indirect", "valence_top_at": "near k = (0.03, 0, 0.27)", "conduction_bottom_at": "zone-boundary point k = (1, 0, −0.5)", "least_direct_gap_eV": 0.83, "least_direct_gap_at": "near k = (1, 0.11, −0.5)", "numerical_error_eV": 0.06, "quasiparticle_weight_at_valence_top": 0.77, "quasiparticle_weight_at_conduction_bottom": 0.77, "gap_between_the_same_states_in_HSE06_eV": 0.28, "gap_between_the_same_states_with_bare_exchange_eV": 3.7, "band_gap_with_spin_orbit_eV": null}, "structure": {"cell": {"a": 14.282, "b": 4.186, "c": 6.737, "beta": 114.72}, "sites": [["Sb", "4i", 0.2295, 0, 0.2387], ["Te", "4i", 0.4181, 0, 0.0624], ["Se", "4i", 0.1349, 0, 0.4889]], "relaxed_in": "r²SCAN+rVV10", "starting_structure": "a calculated one from the Alexandria database"}, "ground_state": {"method": "r²SCAN+rVV10", "program": "dft", "energy_above_hull_meV_per_atom": 48, "band_gap_eV": 0.0, "band_gap_with_spin_orbit_eV": 0.0, "magnetic_order": "none"}, "notes_on_the_results": {"notes": ["On 72 k-points, with the screening and the empty bands cut off at 100 eV, G₀W₀'s gap is an unconverged 0.32 eV. Extrapolating the mesh, from 36 and 72 points, changes that by +0.01 eV. Extrapolating the basis, by runs with harder PAW files and cutoffs of up to 260 eV on a coarser mesh, and by a remainder that is fitted to higher cutoffs in small cells, changes it by +0.06 eV. An edge lies between the mesh's points, where the correction is interpolated. The numerical error is about ±0.06 eV, mostly from the basis.", "A gap as narrow as HSE06's screens too strongly, and one step of GW from it is unreliable.", "The gap with spin–orbit coupling isn't given. The coupling's effect is taken from r²SCAN's band edges, and without a hybrid the crystal has hardly any gap.", "The remaining notes are on the crystal's structure and ground state.", "The ground state's bands, in r²SCAN+rVV10, touch or overlap only slightly, and that functional can close a real gap."], "on_the_method": {"known_error": "We have no test from so narrow a gap in HSE06, and in our tests on six crystals whose gaps in r²SCAN are too narrow to start from, G₀W₀ from HSE06 without spin–orbit coupling was 0.1 to 0.5 eV wider than the measured gap."}}, "run_times": {"this_property": ["G₀W₀@HSE06 quasiparticle energies with their ground state, 4 runs (6 atoms): from 15 s (6 k-points, 500 bands, 105 eV screening cutoff) to 47 s (6 k-points, 1,795 bands, 260 eV screening cutoff) on 16 vCPUs (AMD EPYC), summing to 1.8 min.", "G₀W₀@HSE06 quasiparticle energies with their ground state (6 atoms, 72 k-points, 462 bands, 100 eV screening cutoff): 63 s on 60 vCPUs (Intel Xeon).", "G₀W₀@HSE06 quasiparticle energies with their ground state (6 atoms, 6 k-points, 462 bands, 100 eV screening cutoff): 40 s on 4 vCPUs (Intel Xeon).", "r²SCAN+rVV10 single point with band energies (6 atoms, 135 k-points, bands at 27 k-points): 16 s on 4 vCPUs (Intel Xeon).", "r²SCAN single point (6 atoms, 48 k-points): 10 s on 4 vCPUs (AMD EPYC 7R32).", "r²SCAN single point (6 atoms, 192 k-points): 11 s on 4 vCPUs (AMD EPYC).", "r²SCAN single point with band energies, 2 runs (6 atoms, 135 k-points): 9 s (bands at 205 k-points) and 23 s (bands at 1,133 k-points) on 16 vCPUs (AMD EPYC).", "r²SCAN single point with band energies, 3 runs (6 atoms, 135 k-points): from 8 s (bands at 10 k-points) to 17 s (bands at 79 k-points) on 4 vCPUs (AMD EPYC), summing to 36 s.", "Together these used 1.8 vCPU-hours."]}}